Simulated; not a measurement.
{"formula": "C6H9NO5S", "space_group": "P2_1", "property": "Bader charges", "method": {"name": "r²SCAN+rVV10, with Bader's analysis of the density", "program": "our DFT code", "known_error": "In our tests on over 100 crystals, our DFT code's and VASP's mean charges of an element differed by 0.01 e in the median, and by about 0.3 e at most, in perchlorates, where our DFT code's match a calculation with all the electrons."}, "notes": ["Sites are numbered by element in the order of the structure's list, and are given only where an element's atoms differ by 0.05 e or more.", "A Bader charge is not an oxidation state: in a salt it's usually smaller, and in an alloy it also counts how the atoms share the space.", "Our own script averages the atoms' charges, and gives any maximum of the density on a bond between two like atoms of a non-metal or metalloid to those atoms.", "The remaining notes are on the crystal's structure and ground state.", "In a crystal of molecules, the gap in r²SCAN+rVV10 was typically 35 to 45% narrower than by G₀W₀ in our tests."], "structure": {"cell": {"a": 7.166, "b": 5.679, "c": 9.857, "beta": 99.15}, "sites": [["C", "2a", 0.1607, -0.0158, 0.3602], ["C", "2a", 0.178, 0, 0.5022], ["C", "2a", 0.2293, 0.1648, 0.2871], ["C", "2a", 0.2636, 0.1976, 0.5691], ["C", "2a", 0.3129, 0.3626, 0.3529], ["C", "2a", 0.3299, 0.38, 0.4948], ["H", "2a", 0.0937, 0.8317, 0.3069], ["H", "2a", 0.0848, 0.0743, 0.0967], ["H", "2a", 0.1269, 0.86, 0.5615], ["H", "2a", 0.2076, 1.0201, 0.8103], ["H", "2a", 0.2271, 0.2994, 0.0893], ["H", "2a", 0.3254, 0.3642, 0.7439], ["H", "2a", 0.3193, 0.0299, 0.113], ["H", "2a", 0.3682, 0.5002, 0.294], ["H", "2a", 0.3958, 0.5331, 0.5479], ["O", "2a", 0.1589, 0.5113, 0.9493], ["O", "2a", 0.1503, 0.9081, 0.8708], ["O", "2a", 0.2827, 0.206, 0.7083], ["O", "2a", 0.3742, 0.6352, 0.7941], ["O", "2a", 0.4238, 0.768, 0.0323], ["N", "2a", 0.2161, 0.141, 0.1389], ["S", "2a", 0.288, 0.6939, 0.9147]], "relaxed_in": "r²SCAN+rVV10", "starting_structure": "a measured one from the Crystallography Open Database"}, "values": {"mean_charges_e": {"C": 0.13, "H": 0.36, "O": -1.36, "N": -1.19, "S": 4.03}, "charges_of_unlike_sites_e": {"C1": -0.01, "C2": 0.0, "C3": 0.27, "C4": 0.51, "C5": 0.0, "C6": -0.02, "H1": 0.07, "H2": 0.52, "H3": 0.08, "H4": 0.67, "H5": 0.51, "H6": 0.66, "H7": 0.51, "H8": 0.08, "H9": 0.09, "O1": -1.42, "O2": -1.33, "O3": -1.24, "O4": -1.41, "O5": -1.41}, "mean_basin_volumes_Å3": {"C": 10.5, "H": 4.0, "O": 16.4, "N": 12.3, "S": 3.6}}, "ground_state": {"method": "r²SCAN+rVV10", "program": "our DFT code", "energy_above_hull_meV_per_atom": 155, "magnetic_order": "none"}, "notes_on_the_results": {"notes": ["The remaining notes are on the crystal's structure and ground state.", "Its volume ends 6% smaller than in the measured structure from which it began. The calculation leaves out thermal and zero-point expansion."]}, "run_times": {"this_property": ["Our DFT code, r²SCAN+rVV10 single point with Bader charges (44 atoms, 96 k-points): 33 s on 16 vCPUs (Intel Xeon)."]}}